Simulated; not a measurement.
{"formula": "Mg2Pt2In", "space_group": "Immm", "property": "optical response and colour of a metal", "method": {"name": "r²SCAN", "program": "dft", "known_error": "In our tests on 21 metals, its reflectance near 633 nm missed the measured one by 4 percentage points in the median, but by 19 to 28 in copper, TiN and AuAl₂, and in an earlier test by 38 in VN."}, "notes": ["The spectrum is that of independent particles, without local fields or spin–orbit coupling. The free electrons' damping isn't calculated, but taken as 0.1 eV. The transitions between bands are smeared by 0.1 eV, and their lifetimes, which would smooth peaks and dips, are left out.", "The lowest plasmon is taken as the first energy at which ε₁ rises through zero with an ε₂ under 2, or under 5 if that zero is sharp. The strongest peak of energy loss can lie far higher. Over 8 eV ε₁ often grazes zero, so the plasmon can be many eV wide, and another zero could have counted. Its energy hasn't been tested against measurement."], "structure": {"cell": {"a": 4.373, "b": 5.67, "c": 7.435}, "sites": [["Mg", "4i", 0, 0, 0.3067], ["Pt", "4g", 0, 0.2695, 0], ["In", "2b", 0, 0.5, 0.5]], "relaxed_in": "r²SCAN", "starting_structure": "a guess, made by putting other elements into a known structure and scaling its cell"}, "values": {"unscreened_plasma_energy_of_free_electrons_eV": 6.4, "least_unscreened_plasma_energy_over_polarisations_eV": 4.87, "polarisation_of_plasmon_and_onset": "along a", "lowest_plasmon_eV": 12.29, "interband_onset_eV": null, "reflectance_percent": {"450 nm": 40, "550 nm": 46, "633 nm": 54, "650 nm": 57}, "permittivity_at_633_nm": {"ε1": -2.3, "ε2": 5.0}, "dip_in_reflectance": {"wavelength_nm": 460, "reflectance_percent": 40}, "interband_ε2": {"0.5 eV": 60, "0.75 eV": 29, "1 eV": 12, "1.25 eV": 7.1, "1.5 eV": 4.7, "2 eV": 4.8, "3 eV": 13, "5 eV": 6.3}, "plasmonic_quality_−ε1/ε2_at_633_nm": 0.46, "colour_CIELAB": {"L*": 75, "a*": 3, "b*": 7, "C*": 8}, "sunlight_absorbed_by_an_opaque_piece_percent": 36, "daylight_through_a_10_nm_film_percent": 48, "width_of_hyperbolic_range_eV": 0.31, "absorption_of_a_small_sphere_in_water_um2_per_um3": {"400 to 700 nm": 22, "700 to 1350 nm": 7.3}, "mean_interband_ε2_from_800_to_2500_nm": 18}, "ground_state": {"method": "r²SCAN", "program": "dft", "energy_above_hull_meV_per_atom": 46, "magnetic_order": "none"}, "notes_on_the_results": {"notes": ["A reflectance is a flat surface's at normal incidence, and the colour is that of its mirror reflection in daylight. They and ε are means over polarisations. The film is free-standing, and the sunlight is AM1.5G. The sphere is far smaller than the wavelength, and a value for a range is a mean over photon energy. The dip is the lowest clear local minimum from 390 to 750 nm, and its place is only rough.", "The crystal is so anisotropic that the film is calculated from the whole tensor of ε, and not from its mean. The film's value is the daylight that passes through flat grains which are much wider than the wavelength, averaged over all their orientations, for unpolarised light that falls face on. A single crystal 10 nm thick would pass 39 to 60%, depending on its orientation. A film whose grains are far smaller than its thickness would pass 46%, by Bruggeman's effective medium. We haven't tested either model of the grains against a measured film, and grains of a size between them can give a value outside both.", "The free electrons' plasma energy is 6.40 eV (8.1 along a, 4.9 along b and 5.9 along c). The plasmon is given for light polarised along a, where the crystal conducts best. That polarisation's ε₁ first rises through zero at 3.55 eV, but with an ε₂ of 6.4 that is too damped to count as a plasmon. The lowest zero that is sharp, or has little loss, is the plasmon at 12.29 eV.", "Up to 8 eV, the mean ε₂ of the transitions between bands has a local peak of 13 at 3.2 eV. For light polarised along a, the ε₂ of the transitions between bands is already over 1 at 0.3 eV, the lowest energy that is looked at, so no onset is given. A clear window, in which it stays under 1 just above the plasmon, is looked for only where the plasmon lies under 5 eV.", "At 633 nm, by axis, ε is −15 + 3.2i along a, 10 + 8.2i along b and −1.4 + 3.5i along c. Depending on the polarisation, it reflects 91% along a, 35% along b and 37% along c, a contrast of 56 points.", "Between 0.5 and 5 eV, a small sphere of it in water absorbs with its most prominent peak at 1.85 eV, where its cross-section for each volume is 25 μm² per μm³ and ε is −3.6 + 3.1i for the polarisation that absorbs most. By 5 eV that cross-section has risen further, to 79. The sphere's plasmon needs ε₁ near −3.5 and a small ε₂.", "From 1.75 eV to 2.06 eV the crystal is hyperbolic: ε₁ is negative for one polarisation and positive for another, and in both larger in size than ε₂. The loss matters least at 1.88 eV, where ε is −18 + 3.3i along a, 8.8 + 6.8i along b and −2.9 + 3.1i along c. Its lower end is set by the positive ε₁, and just beyond it ε is 6.1 + 6.2i along b. Its upper end is set by the positive ε₁, and just beyond it ε is 9.9 + 10i along b. The next widest such range is from 2.34 to 2.57 eV."]}, "run_times": {"this_property": ["r²SCAN single point with independent-particle optics (5 atoms, 600 k-points, 74 bands, k·p interpolation between the k-points): 65 s on 4 vCPUs (AMD EPYC)."]}}